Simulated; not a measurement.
{"formula": "KTb(C2O4)(SO4)·H2O", "space_group": "P2_1/c", "property": "electric field gradients and quadrupole couplings", "method": {"name": "r²SCAN+rVV10", "program": "our DFT code", "known_error": "In our tests on 74 crystals, 83 quadrupole couplings of various elements lay typically 10% from the measured ones, and within 25% four times in five, though small ones can be far off."}, "notes": ["The gradients are for atoms at rest. Vzz is the tensor's principal value of largest size. A coupling is the size of eQVzz/h, for the isotope's tabulated quadrupole moment Q (Stone, IAEA, INDC(NDS)-0833, 2021). A site's number counts its element's sites in the structure's order.", "Our tests had no ²H. Where water or a CH₃, NH₃ or NH₄ group turns, a measured coupling is an average, and can be far smaller.", "Any hyperfine field from the 4f moments of Tb is left out.", "The remaining notes are on the crystal's structure and ground state.", "Tb is calculated as trivalent, with its 4f electrons held in the core, so their moment and levels are left out. Its PAW file is pslibrary's, regenerated with an added f projector that was set by agreement with VASP.", "Tb's filled 4f level can really lie above the anions' bands, and narrow the gap greatly.", "The gap in r²SCAN+rVV10 is usually too narrow, unless a real 4f level lies inside it."], "caution": "Some of these results are doubtful; see the notes after them.", "structure": {"cell": {"a": 6.518, "b": 8.478, "c": 14.454, "beta": 112.97}, "sites": [["K", "4e", 0.037, 0.1506, 0.3021], ["Tb", "4e", 0.3302, 0.2441, 0.5854], ["H", "4e", 0.0334, 0.0373, 0.92], ["H", "4e", 0.2679, 0.0341, 0.9159], ["C", "4e", 0.3659, 0.5337, 0.7327], ["C", "4e", 0.4118, 0.0382, 0.7794], ["S", "4e", 0.2632, 0.6656, 0.0274], ["O", "4e", 0.0541, 0.7431, 0.961], ["O", "4e", 0.1751, 0.0936, 0.9435], ["O", "4e", 0.2171, 0.0512, 0.1705], ["O", "4e", 0.2462, 0.006, 0.5027], ["O", "4e", 0.2636, 0.1284, 0.7236], ["O", "4e", 0.3003, 0.6878, 0.1334], ["O", "4e", 0.3479, 0.6088, 0.8036], ["O", "4e", 0.3943, 0.5533, 0.3449], ["O", "4e", 0.4504, 0.7365, 0.0083]], "relaxed_in": "r²SCAN+rVV10", "starting_structure": "a measured one from the Crystallography Open Database"}, "values": {"sites": {"K": {"Vzz_1e21_V_per_m2": -1.72, "asymmetry": 0.3, "Vzz_axis": "at 17° to its shortest bond (to O)", "isotope": "39K", "quadrupole_coupling_size_MHz": 2.51, "highest_NQR_line_MHz": 1.27}, "Tb": {"Vzz_1e21_V_per_m2": null}, "H1": {"Vzz_1e21_V_per_m2": 3.68, "asymmetry": 0.11, "isotope": "2H", "quadrupole_coupling_size_MHz": 0.255, "highest_NQR_line_MHz": 0.198}, "H2": {"Vzz_1e21_V_per_m2": 3.29, "asymmetry": 0.12, "isotope": "2H", "quadrupole_coupling_size_MHz": 0.227, "highest_NQR_line_MHz": 0.177}, "C1": {"Vzz_1e21_V_per_m2": 4.04, "asymmetry": 0.3}, "C2": {"Vzz_1e21_V_per_m2": 4.07, "asymmetry": 0.33}, "S": {"Vzz_1e21_V_per_m2": -1.45, "asymmetry": 0.7, "isotope": "33S", "quadrupole_coupling_size_MHz": 2.44, "highest_NQR_line_MHz": 1.32}, "O1": {"Vzz_1e21_V_per_m2": 13.7, "asymmetry": 0.06, "isotope": "17O", "quadrupole_coupling_size_MHz": 8.51, "highest_NQR_line_MHz": 2.55}, "O2": {"Vzz_1e21_V_per_m2": -12.9, "asymmetry": 0.75, "isotope": "17O", "quadrupole_coupling_size_MHz": 7.99, "highest_NQR_line_MHz": 2.2}, "O3": {"Vzz_1e21_V_per_m2": -12.2, "asymmetry": 0.57, "isotope": "17O", "quadrupole_coupling_size_MHz": 7.56, "highest_NQR_line_MHz": 2.15}, "O4": {"Vzz_1e21_V_per_m2": 13.9, "asymmetry": 0.13, "isotope": "17O", "quadrupole_coupling_size_MHz": 8.63, "highest_NQR_line_MHz": 2.58}, "O5": {"Vzz_1e21_V_per_m2": -11.8, "asymmetry": 0.5, "isotope": "17O", "quadrupole_coupling_size_MHz": 7.31, "highest_NQR_line_MHz": 2.1}, "O6": {"Vzz_1e21_V_per_m2": 13.0, "asymmetry": 0.03, "isotope": "17O", "quadrupole_coupling_size_MHz": 8.03, "highest_NQR_line_MHz": 2.41}, "O7": {"Vzz_1e21_V_per_m2": -11.8, "asymmetry": 0.54, "isotope": "17O", "quadrupole_coupling_size_MHz": 7.3, "highest_NQR_line_MHz": 2.08}, "O8": {"Vzz_1e21_V_per_m2": -11.6, "asymmetry": 0.64, "isotope": "17O", "quadrupole_coupling_size_MHz": 7.21, "highest_NQR_line_MHz": 2.02}, "O9": {"Vzz_1e21_V_per_m2": 14.0, "asymmetry": 0.03, "isotope": "17O", "quadrupole_coupling_size_MHz": 8.68, "highest_NQR_line_MHz": 2.6}}}, "ground_state": {"method": "r²SCAN+rVV10", "program": "our DFT code", "energy_above_hull_meV_per_atom": 15, "magnetic_order_without_4f_moments": "none"}, "notes_on_the_results": {"notes": ["In 10²¹ V/m², Vzz comes out as −6.27 (asymmetry 0.85) at Tb. That isn't given as a value, since the 4f electrons are frozen as a round shell, which leaves out their own gradient.", "Where the asymmetry is near 1, Vzz's sign and axis say little."]}, "run_times": {"this_property": ["Our DFT code, r²SCAN+rVV10 single point with electric field gradients (64 atoms, 48 k-points): 37 s on 16 vCPUs (AMD EPYC)."]}}